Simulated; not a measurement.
{"formula": "URu4B4", "space_group": "I4_1/acd", "property": "Bader charges", "method": {"name": "r²SCAN, with Bader's analysis of the density", "program": "our DFT code", "known_error": "In our tests on over 100 crystals, our DFT code's and VASP's mean charges of an element differed by 0.01 e in the median, and by about 0.3 e at most, in perchlorates, where our DFT code's match a calculation with all the electrons."}, "notes": ["A Bader charge is not an oxidation state: in a salt it's usually smaller, and in an alloy it also counts how the atoms share the space.", "Our own script averages the atoms' charges, and gives any maximum of the density on a bond between two like atoms of a non-metal or metalloid to those atoms.", "Electrons between the atoms, as in an electride, count as an atom's unless the density has a maximum there.", "The values leave out spin–orbit coupling.", "The remaining notes are on the crystal's structure and ground state.", "A partly filled 5f shell has several states in r²SCAN, and a calculation can end in one that is up to 0.1 eV per atom above the lowest, with another gap and another ranking of the magnetic orders. In our tests, r²SCAN's volumes for metals with moments on uranium ran from 4% too small to 7% too large.", "DFT can miss strong correlation in the 5f bands of uranium, so the real states at the Fermi level may be quite different.", "r²SCAN can give a metal moments that are too large, or that the real one lacks, and can choose the wrong order."], "caution": "The crystal's structure or ground state is in some doubt; see the notes after the results.", "values": {"mean_charges_e": {"U": 1.73, "Ru": -0.18, "B": -0.26}, "mean_basin_volumes_Å3": {"U": 17.6, "Ru": 14.1, "B": 7.7}}, "structure": {"origin_choice": 2, "cell": {"a": 7.467, "c": 15.031}, "sites": [["U", "8b", 0, 0.25, 0.125], ["Ru", "32g", 0.1137, 0.1004, 0.4363], ["B", "32g", 0.1434, 0.0821, 0.2928]], "relaxed_in": "r²SCAN", "starting_structure": "a measured one from the Crystallography Open Database"}, "ground_state": {"method": "r²SCAN", "program": "our DFT code", "energy_above_hull_meV_per_atom": 0, "magnetic_order": "antiferromagnetic"}, "notes_on_the_results": {"notes": ["The remaining notes are on the crystal's structure and ground state.", "The ground state's moments on uranium are the spins alone, without the orbital moments that spin–orbit coupling brings. The real moments on uranium, and their order, may be quite different, and in many such metals they vanish.", "Spin–orbit coupling takes the ground state's density of states at the Fermi level from 0.06 to 0.14 per eV per atom."]}, "run_times": {"this_property": ["Our DFT code, r²SCAN single point with Bader charges (36 atoms, 245 k-points, spin-polarised): 3.1 min on 16 vCPUs (AMD EPYC)."]}}